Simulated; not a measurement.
{"formula": "Ni2S3", "space_group": "R-3c", "property": "band gap", "method": {"name": "HSE06, without phonons or spin–orbit coupling", "program": "dft", "known_error": "In our tests HSE06 left no gap in two magnets that are measured to have one of about 1 eV or more."}, "notes": ["The calculation keeps the crystal's symmetry, so it could miss a gap that needs orbitals or charges to order, or atoms to pair.", "The remaining notes are on the crystal's structure and ground state.", "Without a U, r²SCAN can turn an insulating sulfide or selenide with moments into a metal, as r²SCAN did GaV₄S₈ in our tests, though most such metals had no gap in HSE06 either."], "caution": "The crystal's structure or ground state is in some doubt; see the notes after the results.", "values": {"band_gap_eV": 0.0, "sizes_of_the_largest_moments_within_atomic_spheres_μB": {"Ni": 1.06}}, "structure": {"cell": {"a": 5.79, "c": 15.363}, "sites": [["Ni", "12c", 0, 0, 0.1529], ["S", "18e", 0.3058, 0, 0.25]], "relaxed_in": "r²SCAN", "starting_structure": "a calculated one from the Alexandria database"}, "ground_state": {"method": "r²SCAN", "program": "dft", "energy_above_hull_meV_per_atom": 94, "band_gap_eV": 0.0, "magnetic_order": "antiferromagnetic"}, "notes_on_the_results": {"notes": ["The remaining notes are on the crystal's structure and ground state.", "DFT often gives a metal weak moments that the real one lacks, so this one's may not be real."]}, "run_times": {"this_property": ["HSE06 single point with band energies, 2 runs (10 atoms, 100 k-points, bands at 11 k-points, spin-polarised): 74 to 79 s each on 16 vCPUs (AMD EPYC).", "PBEsol+U single point, 6 runs (10 atoms, 16 k-points, spin-polarised): 10 to 24 s each on 4 vCPUs (Intel Xeon), summing to 1.8 min.", "PBEsol+U search for the lowest filling of the orbitals (10 atoms, 16 k-points, spin-polarised, light settings): 1.7 min on 4 vCPUs (Intel Xeon).", "Together these used 55 vCPU-minutes."]}}